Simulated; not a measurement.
{"fragment": "CH3CCHC(CH3)O", "formula": "C5H7O", "face": "RuAl(110)", "about": "Part of a network of reactions for the thermal atomic layer deposition of RuAl on itself. The slab was cut from the crystal at rev-vdW-DF2's lattice (a = 2.993 Å), and is 6.3 Å thick, with its lowest 50% of atoms held and Al and Ru outermost. In rev-vdW-DF2 its surface energy is 42% above that of the lowest face that was tried, (100), at chemical potentials midway between those of the film's equilibria with its two neighbouring solids. In rev-vdW-DF2's tests of this slab with Cl, CO and an adatom, a finer k-mesh than the energies' moved an energy of adsorption by up to 0.007 eV (0.4%), a wider cell (where the site was the same) by 0.01 eV (0.6%), and more held layers by 0.05 eV (2.7%), where the percentages are of those energies' mean size. The clean slab has no moment in rev-vdW-DF2, but r²SCAN+rVV10 has a magnetic state that is 1 meV an atom lower, which isn't used.", "method": "Plane-wave PAW DFT. rev-vdW-DF2 made the structures and vibrations, from starts that learned potentials proposed, and r²SCAN+rVV10, optB88-vdW and RPBE are single points on those structures. optB88-vdW is close kin to rev-vdW-DF2, so their agreement shows little, and RPBE has no dispersion, so it binds large fragments too weakly. A star marks what is adsorbed. Each fragment is alone in its cell on a clean face, where a film that grows is crowded and rough. Energies are electronic, with no zero-point energy unless they say so. The slab is Al32Ru32, with its lowest 32 atoms held, in a cell of 1.01 nm² by 22.5 Å, with a dipole correction. Its k-mesh is 2×2 shifted for structures and 3×3 for energies, which are extrapolated from a Gaussian smearing of 0.2 eV. Each energy had a search for lower electronic states. rev-vdW-DF2's also tested for a magnet, and the other methods have spin only where it found one. Free molecules and solids were relaxed in rev-vdW-DF2 too, in cells and meshes of their own, and each method has one cutoff for them and the slab. Atoms count as bonded within 1.22 times the sum of their covalent radii plus 0.1 Å, and hollows of different stacking aren't told apart. Wavenumbers are with the slab held still, so by the reduced mass the stretch of a bond to one of its atoms is too low, by up to about half where that atom is much the lighter.", "search": "The learned potential PET-MAD relaxed 112 starts, which were made by docking it at random sites. It then tried 96 changes to the lowest. Another learned potential relaxed 144 more starts. DFT relaxed 5 of the proposed structures.", "known_errors": ["Against 9 binding energies of H, O and small molecules on Ru, Rh and Ir, derived from measurements, the mean absolute error was 0.33 eV (29% of the mean size) in rev-vdW-DF2, 0.49 (43%) in r²SCAN+rVV10, 0.33 (29%) in optB88-vdW and 0.29 (25%) in RPBE. In rev-vdW-DF2, all of them were too strong. RPBE's error is mostly that of NH₃ and two alkanes, which it binds too weakly or not at all. In rev-vdW-DF2, 7 differences between them of over 0.2 eV (0.61 on average) were 25% off, and 100% had the right sign. So rev-vdW-DF2 missed our pass mark (0.2 eV and 25%, with differences under 50% off and 85% right in sign). Trends between faces are barely tested. No measured case had a halogen, a precursor or a large ligand, or was on Mo or a compound.", "A random 75 early fragments were searched again, about three times as hard and from another seed. In rev-vdW-DF2 that found a state over 0.1 eV lower (3% of a mean formation energy) in 6 of them, by at most 0.8 eV. The larger ones among them had had about 50 to 65 starts on PET-MAD, where later ones have 112."], "first_starts_that_became_something_else_on_PET-MAD": {"CH3CCC(CH3)O* + H*": 3, "cyclo[C(CH3)(O)C(CH3)CH]*": 1}, "formation_energy_eV": {"reaction": "5 CH4(g) + H2O(g) → CH3CCHC(CH3)O* + 7.5 H2(g)", "rev-vdW-DF2": 3.63, "r²SCAN+rVV10": 3.99, "optB88-vdW": 3.6, "RPBE": 5.76, "range": "2.16 eV, 51% of their mean size (0.39 eV without RPBE)", "signs": "agree"}, "in_rev-vdW-DF2": {"bonded": "C to 2 Ru; C to 1 Ru (×2); O to 1 Al and 1 Ru", "bonds_to_the_slab_Å": {"C5–Ru(s)": [2.06, 2.33], "C6–Ru(s)": [2.19], "C8–Ru(s)": [2.5], "O13–Al(s)": [1.85], "O13–Ru(s)": [2.33]}, "own_bonds_Å": {"C1–C5": 1.54, "C5–C6": 1.44, "C6–C8": 1.42, "C8–C9": 1.51, "C8–O13": 1.37}, "bader_charge_e": -1.23, "bader_charges_e": {"C1": -0.01, "C5": -0.38, "C6": -0.11, "C8": 0.42, "C9": 0.01, "O13": -1.27}, "work_function_eV": {"clean": 4.91, "with_it": 4.24}, "d_band_centre_of_the_bonded_atoms_when_clean_eV": -0.83, "largest_move_of_a_slab_atom_Å": 0.22, "wavenumbers_cm-1": "65 88 125 130 197 217 247 259 267 325 384 458 477 554 610 819 853 903 958 967 998 1022 1133 1194 1291 1331 1348 1402 1407 1417 1419 1440 2890 2908 2956 2957 2970 2991 3033", "poses_and_their_eV_above_it_on_the_structures_mesh": [["C to 1 Al and 1 Ru (×2); C to 1 Ru; O to 1 Al and 1 Ru", 0.0], ["C to 2 Ru; C to 1 Ru (×2); O to 1 Al and 1 Ru", 0.0], ["C to 1 Al and 2 Ru; C to 1 Al and 1 Ru (×2); O to 1 Al and 1 Ru", 0.08], ["C to 1 Al and 2 Ru; C to 1 Ru; C to 1 Al; O to 1 Al and 1 Ru", 0.2]], "structure_Å": "C1 0.00 0.00 2.68; H2 0.77 0.24 3.44; H3 -0.31 0.95 2.23; H4 -0.87 -0.43 3.22; C5 0.60 -1.02 1.70; C6 0.48 -2.35 2.26; H7 -0.30 -2.47 3.02; C8 1.24 -3.53 2.03; C9 0.98 -4.71 2.94; H10 1.30 -5.66 2.47; H11 1.58 -4.57 3.85; H12 -0.09 -4.79 3.20; O13 2.51 -3.49 1.53; Ru(s) 1.63 -0.17 0.12; Ru(s) -0.16 -2.60 0.18; Al(s) 2.55 -2.53 -0.04; Ru(s) 3.36 -5.03 0.00"}, "run_times": ["a search for a fragment's poses with the learned potential PET-MAD (77 atoms): 575 s on 16 vCPUs (Intel Xeon).", "relaxations with a learned potential, and not DFT (77 atoms): 18 s on one shared H100.", "rev-vdW-DF2 relaxation of a slab, 6 runs (64 to 77 atoms): 22 to 158 s each on 16 vCPUs (AMD EPYC, Intel Xeon).", "rev-vdW-DF2 single point on a slab, with a search for lower electronic states, 4 runs (64 to 77 atoms): 40 to 566 s each on 16 vCPUs (AMD EPYC, Intel Xeon).", "r²SCAN+rVV10 single point on a slab, with a search for lower electronic states, 2 runs (64 to 77 atoms): 60 to 115 s each on 16 vCPUs (AMD EPYC, Intel Xeon).", "optB88-vdW single point on a slab, with a search for lower electronic states, 2 runs (64 to 77 atoms): 26 to 61 s each on 16 vCPUs (AMD EPYC, Intel Xeon).", "RPBE single point on a slab, with a search for lower electronic states, 2 runs (64 to 77 atoms): 22 to 34 s each on 16 vCPUs (AMD EPYC, Intel Xeon).", "rev-vdW-DF2 force constants of an adsorbate by finite differences in the DFT code, 3 runs (77 atoms): 267 to 375 s each on 16 vCPUs (AMD EPYC, Intel Xeon)."]}